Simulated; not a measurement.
{"formula": "SmOs4B4", "space_group": "P4_2/n", "property": "Bader charges", "method": {"name": "r²SCAN, with Bader's analysis of the density", "program": "our DFT code", "known_error": "In our tests on ten compounds of lanthanides with 4f in the core, our DFT code's charge on the lanthanide was 0.03 to 0.08 e higher than VASP's, and no other element's differed by more."}, "notes": ["A Bader charge is not an oxidation state: in a salt it's usually smaller, and in an alloy it also counts how the atoms share the space.", "Our own script averages the atoms' charges, and gives any maximum of the density on a bond between two like atoms of a non-metal or metalloid to those atoms.", "Electrons between the atoms, as in an electride, count as an atom's unless the density has a maximum there.", "The values leave out spin–orbit coupling.", "The remaining notes are on the crystal's structure and ground state.", "Sm is calculated as trivalent, with its 4f electrons held in the core, so their moment and levels are left out. Its PAW file is pslibrary's, regenerated with an added f projector that was set by agreement with VASP.", "The ground state's values with spin–orbit coupling are our DFT code's without it, plus the changes that VASP finds in r²SCAN, since our DFT code can't add it with our PAW files that hold 4f electrons in the core."], "values": {"mean_charges_e": {"Sm": 1.72, "Os": -0.26, "B": -0.17}, "mean_basin_volumes_Å3": {"Sm": 17.1, "Os": 16.4, "B": 7.9}}, "structure": {"origin_choice": 2, "cell": {"a": 7.559, "c": 3.991}, "sites": [["Sm", "2a", 0.25, 0.25, 0.25], ["Os", "8g", 0.1042, 0.6432, 0.1372], ["B", "8g", 0.0312, 0.914, 0.1391]], "relaxed_in": "r²SCAN", "starting_structure": "a calculated one from the Materials Project"}, "ground_state": {"method": "r²SCAN", "program": "our DFT code", "energy_above_hull_meV_per_atom": 0, "magnetic_order_without_4f_moments": "none"}, "run_times": {"this_property": ["Our DFT code, r²SCAN single point with Bader charges (18 atoms, 400 k-points): 27 s on 16 vCPUs (AMD EPYC)."]}}